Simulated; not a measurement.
{"series": "Ions by the loss of H from CHX2, in the gas", "what_changes": "the ligand X", "about": "These values are gathered from the members' own records, and the series may have further members that aren't given here. A pair of members is compared in the methods that have both. The methods disagree on it if two put it in opposite orders, each by more than any stated margin, and it's otherwise too close to tell if one is within that margin. Signs are counted likewise. A percentage is null where the mean size is within the margin. Agreement between methods doesn't show that they're right.", "quantities": [{"quantity": "the threshold at 0 K of dissociative attachment, with the electron on what is lost, in eV", "methods_and_checks": ["A threshold is the least energy that an electron has to bring for the parts at rest, with no barrier or resonance calculated, and a negative one means that the step gives out energy. Single points in PySCF, in a triple-zeta basis with diffuse functions (quadruple zeta for CCSD(T)), on ωB97X-D3(BJ) structures, with a shared spin–orbit shift and, unless the value is vertical, zero-point energy. A member may never have been made. Each ion has the lowest form that any start reached. Other isomers weren't searched for, and may lie lower. Thresholds of attachment aren't checked against measurements."], "members": [{"member": "e⁻ + CHF2 → CF2 + H⁻ (X = F)", "ωB97M-V": 1.85, "PBE0-D3(BJ)": 2.31, "r²SCAN-D4": 2.28, "B2GP-PLYP-D3(BJ)": 2.27, "CCSD(T)": 1.94}, {"member": "e⁻ + CHBr2 → CBr2 + H⁻ (X = Br)", "ωB97M-V": 2.96, "PBE0-D3(BJ)": 3.24, "r²SCAN-D4": 3.11, "B2GP-PLYP-D3(BJ)": 3.23, "CCSD(T)": 2.95}, {"member": "e⁻ + CHI2 → CI2 + H⁻ (X = I)", "ωB97M-V": 3.17, "PBE0-D3(BJ)": 3.36, "r²SCAN-D4": 3.21, "B2GP-PLYP-D3(BJ)": 3.34, "CCSD(T)": 3.08}], "agreement": {"margin": 0.05, "all methods": {"on_each_member's_sign": {"agree": 3, "disagree": 0}, "on_each_pair's_order": {"agree": 3, "disagree": 0}}, "PBE0-D3(BJ) against ωB97M-V": {"on_each_member's_sign": {"agree": 3, "disagree": 0}, "on_each_pair's_order": {"agree": 3, "disagree": 0}, "mean_difference": 0.31, "mean_absolute_difference_as_percent_of_the_mean_size": 11.7, "mean_absolute_difference_in_changes_between_members_as_percent_of_their_mean_size": 20.5}, "r²SCAN-D4 against ωB97M-V": {"on_each_member's_sign": {"agree": 3, "disagree": 0}, "on_each_pair's_order": {"agree": 3, "disagree": 0}, "mean_difference": 0.207, "mean_absolute_difference_as_percent_of_the_mean_size": 7.8, "mean_absolute_difference_in_changes_between_members_as_percent_of_their_mean_size": 29.5}, "B2GP-PLYP-D3(BJ) against ωB97M-V": {"on_each_member's_sign": {"agree": 3, "disagree": 0}, "on_each_pair's_order": {"agree": 3, "disagree": 0}, "mean_difference": 0.287, "mean_absolute_difference_as_percent_of_the_mean_size": 10.8, "mean_absolute_difference_in_changes_between_members_as_percent_of_their_mean_size": 18.9}, "CCSD(T) against ωB97M-V": {"on_each_member's_sign": {"agree": 3, "disagree": 0}, "on_each_pair's_order": {"agree": 3, "disagree": 0}, "mean_difference": -0.00333, "mean_absolute_difference_as_percent_of_the_mean_size": 2.4, "mean_absolute_difference_in_changes_between_members_as_percent_of_their_mean_size": 13.6}}}, {"quantity": "the threshold at 0 K of dissociative ionisation, in eV", "methods_and_checks": ["A threshold is the least energy that an electron has to bring for the parts at rest, with no barrier or resonance calculated, and a negative one means that the step gives out energy. Single points in PySCF, in a triple-zeta basis with diffuse functions (quadruple zeta for CCSD(T)), on ωB97X-D3(BJ) structures, with a shared spin–orbit shift and, unless the value is vertical, zero-point energy. A member may never have been made. Each ion has the lowest form that any start reached. Other isomers weren't searched for, and may lie lower. The check that follows covers only the members that are marked as within it. On 16 measured thresholds of dissociative ionisation (of halomethanes, three hydrides and three carbonyls), ωB97M-V is off by a mean of 0.25 eV (2.1%), which passes the limit of 3% that was set beforehand, as do its trends."], "members": [{"member": "e⁻ + CHF2 → CF2⁺ + H + 2 e⁻ (X = F)", "ωB97M-V": 14.01, "PBE0-D3(BJ)": 14.02, "r²SCAN-D4": 13.98, "B2GP-PLYP-D3(BJ)": 14.02, "CCSD(T)": 14.07}, {"member": "e⁻ + CHBr2 → CBr2⁺ + H + 2 e⁻ (X = Br)", "ωB97M-V": 12.53, "PBE0-D3(BJ)": 12.45, "r²SCAN-D4": 12.37, "B2GP-PLYP-D3(BJ)": 12.39, "CCSD(T)": 12.51}, {"member": "e⁻ + CHI2 → CI2⁺ + H + 2 e⁻ (X = I)", "ωB97M-V": 12.11, "PBE0-D3(BJ)": 11.95, "r²SCAN-D4": 11.86, "B2GP-PLYP-D3(BJ)": 11.86, "CCSD(T)": 11.95}], "agreement": {"margin": 0.05, "all methods": {"on_each_member's_sign": {"agree": 3, "disagree": 0}, "on_each_pair's_order": {"agree": 3, "disagree": 0}}, "PBE0-D3(BJ) against ωB97M-V": {"on_each_member's_sign": {"agree": 3, "disagree": 0}, "on_each_pair's_order": {"agree": 3, "disagree": 0}, "mean_difference": -0.0767, "mean_absolute_difference_as_percent_of_the_mean_size": 0.6, "mean_absolute_difference_in_changes_between_members_as_percent_of_their_mean_size": 8.9}, "r²SCAN-D4 against ωB97M-V": {"on_each_member's_sign": {"agree": 3, "disagree": 0}, "on_each_pair's_order": {"agree": 3, "disagree": 0}, "mean_difference": -0.147, "mean_absolute_difference_as_percent_of_the_mean_size": 1.1, "mean_absolute_difference_in_changes_between_members_as_percent_of_their_mean_size": 11.6}, "B2GP-PLYP-D3(BJ) against ωB97M-V": {"on_each_member's_sign": {"agree": 3, "disagree": 0}, "on_each_pair's_order": {"agree": 3, "disagree": 0}, "mean_difference": -0.127, "mean_absolute_difference_as_percent_of_the_mean_size": 1.0, "mean_absolute_difference_in_changes_between_members_as_percent_of_their_mean_size": 13.7}, "CCSD(T) against ωB97M-V": {"on_each_member's_sign": {"agree": 3, "disagree": 0}, "on_each_pair's_order": {"agree": 3, "disagree": 0}, "mean_difference": -0.04, "mean_absolute_difference_as_percent_of_the_mean_size": 0.6, "mean_absolute_difference_in_changes_between_members_as_percent_of_their_mean_size": 11.6}}}, {"quantity": "the threshold at 0 K of dissociative attachment, with the electron on what remains, in eV", "methods_and_checks": ["A threshold is the least energy that an electron has to bring for the parts at rest, with no barrier or resonance calculated, and a negative one means that the step gives out energy. Single points in PySCF, in a triple-zeta basis with diffuse functions (quadruple zeta for CCSD(T)), on ωB97X-D3(BJ) structures, with a shared spin–orbit shift and, unless the value is vertical, zero-point energy. A member may never have been made. Each ion has the lowest form that any start reached. Other isomers weren't searched for, and may lie lower. Thresholds of attachment aren't checked against measurements."], "members": [{"member": "e⁻ + CHF2 → CF2⁻ + H (X = F)", "ωB97M-V": 2.46, "PBE0-D3(BJ)": 2.58, "r²SCAN-D4": 2.53, "B2GP-PLYP-D3(BJ)": 2.53, "CCSD(T)": 2.52}, {"member": "e⁻ + CHBr2 → CBr2⁻ + H (X = Br)", "ωB97M-V": 1.84, "PBE0-D3(BJ)": 1.8, "r²SCAN-D4": 1.7, "B2GP-PLYP-D3(BJ)": 1.79, "CCSD(T)": 1.75}, {"member": "e⁻ + CHI2 → CI2⁻ + H (X = I)", "ωB97M-V": 1.72, "PBE0-D3(BJ)": 1.63, "r²SCAN-D4": 1.54, "B2GP-PLYP-D3(BJ)": 1.65, "CCSD(T)": 1.61}], "agreement": {"margin": 0.05, "all methods": {"on_each_member's_sign": {"agree": 3, "disagree": 0}, "on_each_pair's_order": {"agree": 3, "disagree": 0}}, "PBE0-D3(BJ) against ωB97M-V": {"on_each_member's_sign": {"agree": 3, "disagree": 0}, "on_each_pair's_order": {"agree": 3, "disagree": 0}, "mean_difference": -0.00333, "mean_absolute_difference_as_percent_of_the_mean_size": 4.2, "mean_absolute_difference_in_changes_between_members_as_percent_of_their_mean_size": 28.4}, "r²SCAN-D4 against ωB97M-V": {"on_each_member's_sign": {"agree": 3, "disagree": 0}, "on_each_pair's_order": {"agree": 3, "disagree": 0}, "mean_difference": -0.0833, "mean_absolute_difference_as_percent_of_the_mean_size": 6.5, "mean_absolute_difference_in_changes_between_members_as_percent_of_their_mean_size": 33.8}, "B2GP-PLYP-D3(BJ) against ωB97M-V": {"on_each_member's_sign": {"agree": 3, "disagree": 0}, "on_each_pair's_order": {"agree": 3, "disagree": 0}, "mean_difference": -0.0167, "mean_absolute_difference_as_percent_of_the_mean_size": 3.2, "mean_absolute_difference_in_changes_between_members_as_percent_of_their_mean_size": 18.9}, "CCSD(T) against ωB97M-V": {"on_each_member's_sign": {"agree": 3, "disagree": 0}, "on_each_pair's_order": {"agree": 3, "disagree": 0}, "mean_difference": -0.0467, "mean_absolute_difference_as_percent_of_the_mean_size": 4.3, "mean_absolute_difference_in_changes_between_members_as_percent_of_their_mean_size": 23.0}}}]}